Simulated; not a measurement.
{"formula": "BaIn6Sn2", "space_group": "P4/mmm", "property": "Mössbauer parameters", "of": {"nucleus": "119Sn"}, "method": {"name": "r²SCAN", "program": "dft", "known_error": "In our tests its isomer shifts missed 27 measured ones by 0.12 mm/s on average, and its splittings were typically a quarter off, and too large for tin(II)."}, "notes": ["The parameters are for atoms at rest. Velocities are for the γ ray of 23.87 keV. The splitting has the sign of eQVzz, for the excited level's tabulated quadrupole moment Q of −132 mb (Stone, IAEA, INDC(NDS)-0833, 2021).", "The isomer shift is against CaSnO₃ or SnO₂, from the density at the nucleus by a straight line that is fitted to the measured shifts of 27 sites. How well it ranks similar crystals hasn't been tested.", "Spin–orbit coupling is left out, which can move the gradients at and beside In and Sn. In our tests it moved some heavy elements' by next to nothing, and Bi's in Bi₂Se₃ by over half.", "The remaining notes are on the crystal's structure and ground state.", "r²SCAN puts grey tin, the reference for Sn, about 0.1 eV per atom too far below white tin, the metal (against the real difference in Mehl et al., arXiv:2010.07168). So a metal's formation energy can be about 0.1 eV too high for each Sn atom, as our fit to measured intermetallics also finds, with a wide scatter. That changes its energy above the hull only where elemental Sn is a competing phase."], "values": {"sites": {"Sn": {"isomer_shift_mm_per_s": 2.34, "quadrupole_splitting_mm_per_s": -0.97, "Vzz_1e21_V_per_m2": 11.7, "asymmetry": 0, "Vzz_axis": "along c (towards a neighbouring Sn)"}}}, "structure": {"cell": {"a": 4.781, "c": 11.642}, "sites": [["Ba", "1a", 0, 0, 0], ["In", "1b", 0, 0, 0.5], ["In", "1d", 0.5, 0.5, 0.5], ["In", "4i", 0, 0.5, 0.296], ["Sn", "2h", 0.5, 0.5, 0.1277]], "relaxed_in": "r²SCAN", "starting_structure": "a calculated one from the Alexandria database"}, "ground_state": {"method": "r²SCAN", "program": "dft", "energy_above_hull_meV_per_atom": 93, "magnetic_order": "none"}, "notes_on_the_results": {"notes": ["By Löwdin's projections, Sn's valence shell holds 1.42 s and 2.69 p electrons, of which the p orbital along the axis of Vzz holds 0.79 electrons, and the two across it 0.95 each on average. These counts move charge from anions to cations, so they compare only between sites with like neighbours, and to about 0.03 electron. In our tests an imbalance of under 0.2 electron followed the gradient poorly. In a few test crystals an s electron was worth about +3.6 mm/s of shift, and a p electron −0.4."]}, "run_times": {"this_property": ["r²SCAN single point with electric field gradients (9 atoms, 1,440 k-points): 15 s on 16 vCPUs (AMD EPYC).", "r²SCAN single point with electric field gradients (9 atoms, 726 k-points): 28 s on 4 vCPUs (AMD EPYC).", "r²SCAN single point (9 atoms, 300 k-points): 24 s on 4 vCPUs (AMD EPYC).", "Together these used 7.5 vCPU-minutes."]}}